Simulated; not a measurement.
{"title": "The residual resistivity of Al3Ti (D022) with vacancies on sites of Ti, 3.1 for each 100 of all its sites, which is 12% of its Ti sites", "composition, at.%": {"Ti": 22.6, "Al": 77.4}, "the perfect crystal": "Al3Ti (D022), I4/mmm (139)", "series": ["The residual resistivity of Al3Ti (D022) with vacancies on sites of Ti", "The residual resistivity of Al3Ti (D022) with defects, about 3 for each 100 of all the crystal's sites", "The residual resistivity of aluminides with vacancies on sites of the other element, about 3 for each 100 of all the crystal's sites"], "method": "The Kubo–Greenwood formula, summed by our own script on the levels and velocities of plane-wave PAW DFT in VASP 6.6.1, in r²SCAN, PBEsol and LDA, all on structures that PBEsol relaxed at 400 eV on 2×2×2 k-points. Each method has one self-consistent run on each cell, on 8 other inequivalent k-points, at 400 eV, with a Gaussian smearing of 0.1 eV and the PBE PAW datasets Al and Ti_pv. The runs have no spin, and no moments were tried. A periodic cell conducts perfectly by itself, so each one's conductivity, as a mean over directions, was summed with an added scattering rate η of 0.1 to 0.5 eV (a Lorentzian's half width), and fitted to 1/(ρ + aη) + cη. The result is the cells' mean ρ, and the extrapolation is our own. The atoms are at rest, so it leaves out phonons, as well as grain boundaries, surfaces, spin–orbit coupling and localisation beyond the cell.", "structures found by": "Three supercells of different shapes each had 48 Ti and 144 Al sites. In each, 6 random Ti atoms were taken out. Each cell was shaken and relaxed on the learned potential PET-MAD, and PBEsol then relaxed its atoms and its cell. The disorder is frozen in, and wasn't annealed. We didn't calculate whether the crystal would hold so much, or would hold it in this form, so a real film may instead have other defects, clusters or a second phase.", "our tests": "We compared about 680 of our results with about 3 defects for each 100 sites, in PBEsol, with the dilute limit by another method and program, which they needn't match exactly. In hosts with ample carriers, about 530 defects with no spin gave a median of 0.99 times that limit, with four fifths between 0.78 and 1.22 times, and all between 0.3 and 2.5. Another 70 weak scatterers, whose limit is under 5 µΩ·cm, gave 0.8 to 2.3 times, and 34 that were run with spin 0.2 to 1.9. In semimetals and other hosts with few carriers, 46 gave 0.1 to 3.3 times. That leaves out the cases that we call unresolved and ten whose guests lay in another place, and no larger amount was compared. The functionals share these errors, so their spread is no bound on them.", "lab check": "This method narrowly passed its lab check on crystals. r²SCAN (or PBEsol, for three with moments) was off by a factor of 1.32 on average, where our limit for passing is 1.35, against the measured residual resistivities of 21 crystals with 2 to 26% of vacancies or solutes. It gave 0.6 to 1.3 times the measured value, but 3.5 times for one nitride whose perfect crystal is unstable. It put in the right order all ten pairs that differ only in amount, and whose measured values differ by over 20%. None had interstitials or exchanged atoms, and none was of NiAl, TiN, Ru, Mo, Rh or Ir.", "results": {"r²SCAN": {"the residual resistivity, in µΩ·cm": 106, "the same from each cell alone, µΩ·cm": [107, 107, 105], "the same from η of 0.2 to 0.6 eV, µΩ·cm": 112, "the same for the perfect crystal, which should give zero, µΩ·cm": 2.1, "states at the Fermi level, per eV and atom": 0.4, "the perfect crystal's states there": 0.4}, "PBEsol": {"the residual resistivity, in µΩ·cm": 109, "the same from each cell alone, µΩ·cm": [111, 110, 107], "the same from η of 0.2 to 0.6 eV, µΩ·cm": 116, "the same for the perfect crystal, which should give zero, µΩ·cm": 2.6, "states at the Fermi level, per eV and atom": 0.43, "the perfect crystal's states there": 0.42}, "LDA": {"the residual resistivity, in µΩ·cm": 110, "the same from each cell alone, µΩ·cm": [112, 111, 108], "the same from η of 0.2 to 0.6 eV, µΩ·cm": 117, "the same for the perfect crystal, which should give zero, µΩ·cm": 2.7, "states at the Fermi level, per eV and atom": 0.44, "the perfect crystal's states there": 0.43}}, "the methods' range, as % of their mean": 4, "the resistivity over the number of defects for each 100 of all the sites, µΩ·cm": {"r²SCAN": 34, "PBEsol": 35, "LDA": 35}, "each element's rough share of the states at the Fermi level within the atoms' spheres, in r²SCAN, %": {"Ti": 84, "Al": 16}, "the relaxed cells, in PBEsol": {"density, g/cm³": 3.29, "the perfect crystal's density, g/cm³": 3.43, "swelling over the perfect crystal with as many sites, % by volume (unsure by 0.5 points or more)": -0.4, "the largest principal strain of any cell against the perfect crystal, at equal volumes, % (unsure by up to 2 points)": 0.4, "rms move of the atoms from their sites, Å": 0.06, "shortest and typical distance from an atom of the first element to the nearest of the second, Å": {"Ti–Ti": [3.77, 3.8], "Ti–Al": [2.68, 2.7], "Al–Al": [2.64, 2.68]}}, "the first cell": {"vectors, Å": [[-7.646, 7.649, -8.505], [3.826, 11.469, 8.498], [11.461, 3.828, -8.496]], "atoms, Å": [["Al", 3.82, 11.47, -12.75], ["Al", 3.81, 13.38, -14.87], ["Al", -5.74, 7.66, -6.39], ["Al", -1.81, 9.65, -8.52], ["Al", -1.9, 11.48, -10.52], ["Al", 0.02, 9.54, -10.65], ["Al", -3.82, 7.64, -4.26], ["Al", -3.81, 9.55, -6.39], ["Al", -1.92, 7.64, -6.39], ["Al", 9.55, 9.57, -8.49], ["Al", -1.9, 7.64, -2.13], ["Al", 0.01, 5.72, -2.12], ["Al", -0.01, 7.63, -4.25], ["Al", -0.01, 9.51, -6.35], ["Al", 1.91, 7.67, -6.37], ["Al", 1.8, 9.67, -8.5], ["Al", 1.96, 11.47, -10.67], ["Al", 3.82, 9.55, -10.62], ["Al", 11.56, 7.75, -4.25], ["Al", 11.42, 9.56, -6.41], ["Al", 1.91, 3.78, 2.08], ["Al", 2.01, 5.83, 0.02], ["Al", 1.87, 7.65, -2.17], ["Al", 3.81, 5.7, -2.13], ["Al", 3.93, 7.53, -4.21], ["Al", 3.81, 9.55, -6.37], ["Al", 5.73, 7.69, -6.39], ["Al", 5.73, 9.57, -8.49], ["Al", 5.72, 11.48, -10.63], ["Al", 7.63, 9.56, -10.63], ["Al", -3.93, 11.57, -4.27], ["Al", -3.79, 13.37, -6.42], ["Al", -1.96, 11.47, -6.35], ["Al", 5.73, 5.75, -0.02], ["Al", 5.73, 7.68, -2.1], ["Al", 0.02, 13.4, -10.63], ["Al", 7.56, 7.56, -4.24], ["Al", 7.66, 9.56, -6.36], ["Al", 9.55, 7.65, -6.35], ["Al", 1.8, 13.28, -8.51], ["Al", 9.55, 7.64, -2.14], ["Al", 3.81, 13.4, -10.63], ["Al", -1.9, 9.56, 0.0], ["Al", -1.91, 11.46, -2.15], ["Al", 0.0, 9.57, -2.13], ["Al", 0.0, 11.47, -4.29], ["Al", -0.01, 13.42, -6.37], ["Al", 1.96, 11.48, -6.35], ["Al", 11.55, 11.38, -4.25], ["Al", -0.01, 9.56, 2.13], ["Al", 1.89, 7.68, 2.12], ["Al", 2.02, 9.46, 0.0], ["Al", 1.9, 11.48, -2.13], ["Al", 3.81, 9.61, -2.16], ["Al", 3.83, 11.48, -4.25], ["Al", 3.83, 13.39, -6.39], ["Al", 5.73, 11.47, -6.37], ["Al", 5.72, 13.38, -8.5], ["Al", 5.73, 15.25, -10.61], ["Al", 7.65, 13.39, -10.64], ["Al", 5.72, 17.2, -8.53], ["Al", 13.37, 11.52, -2.1], ["Al", -3.78, 13.38, -2.12], ["Al", 3.72, 7.55, 4.22], ["Al", 3.83, 9.62, 2.18], ["Al", -1.88, 15.31, -6.36], ["Al", 5.62, 9.47, 0.01], ["Al", 5.75, 11.48, -2.11], ["Al", 7.65, 9.56, -2.12], ["Al", 7.65, 11.47, -4.24], ["Al", 7.64, 13.39, -6.37], ["Al", 9.56, 11.49, -6.36], ["Al", -0.01, 15.31, -4.26], ["Al", 7.64, 9.57, 2.12], ["Al", 1.91, 15.3, -6.39], ["Al", 9.54, 9.55, -0.01], ["Al", 9.56, 11.48, -2.13], ["Al", 11.42, 9.56, -2.1], ["Al", -1.91, 13.38, -0.01], ["Al", -1.91, 15.3, -2.15], ["Al", 0.0, 13.39, -2.14], ["Al", 11.57, 15.4, -4.25], ["Al", -0.04, 13.38, 2.09], ["Al", 1.9, 11.42, 2.08], ["Al", 1.91, 13.38, 0.01], ["Al", 1.91, 15.3, -2.13], ["Al", 3.82, 13.38, -2.13], ["Al", 3.82, 15.3, -4.26], ["Al", 3.83, 17.21, -6.38], ["Al", 5.74, 15.3, -6.38], ["Al", 5.73, 21.03, -8.5], ["Al", 13.38, 15.25, -2.09], ["Al", 3.84, 9.56, 6.35], ["Al", 3.73, 11.58, 4.24], ["Al", 3.86, 13.38, 2.1], ["Al", 5.75, 11.46, 2.13], ["Al", 5.74, 13.38, 0.01], ["Al", 5.73, 15.29, -2.12], ["Al", 7.65, 13.39, -2.12], ["Al", 7.65, 15.3, -4.25], ["Al", 7.65, 17.21, -6.38], ["Al", 9.55, 15.29, -6.37], ["Al", -1.9, 17.21, -0.02], ["Al", 5.73, 11.46, 6.35], ["Al", 0.0, 17.2, -2.15], ["Al", 7.75, 11.58, 4.25], ["Al", 7.6, 13.39, 2.12], ["Al", 1.91, 19.07, -6.41], ["Al", 9.56, 13.38, 0.02], ["Al", 9.55, 15.29, -2.13], ["Al", 11.44, 13.38, -2.14], ["Al", 3.72, 19.21, -4.26], ["Al", 3.86, 21.04, -6.39], ["Al", 5.73, 19.11, -6.37], ["Al", 0.11, 15.18, 4.24], ["Al", -3.83, 5.73, -6.38], ["Al", 1.92, 15.34, 2.1], ["Al", 1.92, 17.21, -0.01], ["Al", 1.9, 19.07, -2.1], ["Al", 3.83, 17.21, -2.14], ["Al", 9.56, 5.74, -8.51], ["Al", -1.91, 3.86, -2.09], ["Al", 0.04, 1.91, -2.09], ["Al", -0.1, 3.71, -4.24], ["Al", 0.0, 5.74, -6.36], ["Al", 5.73, 15.3, 2.15], ["Al", 1.9, 5.74, -8.49], ["Al", 1.91, 7.64, -10.62], ["Al", 7.65, 17.21, -2.12], ["Al", 7.63, 19.13, -4.25], ["Al", 7.64, 21.03, -6.39], ["Al", 9.55, 19.13, -6.38], ["Al", 1.92, 1.91, -0.01], ["Al", 1.9, 3.84, -2.13], ["Al", 3.78, 1.92, -2.11], ["Al", 3.99, 3.81, -4.24], ["Al", 3.78, 5.74, -6.37], ["Al", 5.74, 3.83, -6.44], ["Al", 5.72, 5.75, -8.47], ["Al", 5.73, 7.66, -10.63], ["Al", 11.42, 17.21, -2.09], ["Al", 7.43, 3.85, -4.2], ["Al", 7.68, 5.73, -6.37], ["Al", 1.91, 11.47, -14.86], ["Ti", 3.83, 11.47, 8.48], ["Ti", -3.79, 7.67, -8.53], ["Ti", -1.92, 5.73, -4.25], ["Ti", -0.01, 7.66, -8.52], ["Ti", 1.88, 9.59, -12.73], ["Ti", 0.01, 3.84, 0.01], ["Ti", 1.9, 5.7, -4.23], ["Ti", 3.8, 7.67, -8.48], ["Ti", 5.75, 9.54, -12.76], ["Ti", 3.82, 3.82, -0.01], ["Ti", 7.64, 7.65, -8.5], ["Ti", 1.91, 13.38, -12.75], ["Ti", -1.93, 9.57, -4.27], ["Ti", 0.01, 7.64, 0.01], ["Ti", 1.93, 9.54, -4.25], ["Ti", 3.82, 11.47, -8.5], ["Ti", 5.73, 13.38, -12.76], ["Ti", 5.73, 9.56, -4.24], ["Ti", 7.64, 11.48, -8.5], ["Ti", 7.64, 7.65, -0.02], ["Ti", 9.54, 9.55, -4.25], ["Ti", -1.91, 13.39, -4.3], ["Ti", 0.02, 11.46, -0.01], ["Ti", 1.91, 13.39, -4.26], ["Ti", 3.81, 15.28, -8.52], ["Ti", 1.92, 9.56, 4.24], ["Ti", 3.81, 11.49, 0.01], ["Ti", 5.75, 13.4, -4.25], ["Ti", 7.63, 15.3, -8.52], ["Ti", 5.71, 9.58, 4.24], ["Ti", 7.63, 11.46, 0.02], ["Ti", 9.58, 13.39, -4.24], ["Ti", 3.82, 19.11, -8.5], ["Ti", 0.01, 15.29, 0.01], ["Ti", 1.91, 17.21, -4.26], ["Ti", 3.81, 15.29, 0.01], ["Ti", 5.72, 17.22, -4.26], ["Ti", 7.64, 19.11, -8.53], ["Ti", 5.75, 13.4, 4.25], ["Ti", 7.65, 15.3, 0.03], ["Ti", 9.55, 17.21, -4.24], ["Ti", 11.46, 15.3, 0.02]]}, "run_times": ["relaxations with the learned potential PET-MAD, and not DFT, 4 runs (186 to 192 atoms): 26 to 32 s each on 4 vCPUs (AMD EPYC, Intel Xeon).", "PBEsol relaxation, in VASP, 4 runs (186 to 192 atoms): 343 to 1,047 s each on 32 vCPUs (AMD EPYC, Intel Xeon).", "r²SCAN single point with optical matrix elements, in VASP, 6 runs (186 to 192 atoms): 886 to 2,703 s each on 32 vCPUs (AMD EPYC).", "PBEsol single point with optical matrix elements, in VASP, 6 runs (186 to 192 atoms): 715 to 1,401 s each on 32 vCPUs (AMD EPYC).", "LDA single point with optical matrix elements, in VASP, 6 runs (186 to 192 atoms): 709 to 1,339 s each on 32 vCPUs (AMD EPYC, Intel Xeon)."]}